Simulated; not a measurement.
{"material": "amorphous Sb₂₀Se₆₇Te₁₃", "family": "infrared chalcogenide glasses", "design": {"base": "Se", "second": "Te", "second_percent": 13, "third": "Sb", "third_percent": 20, "fourth": null, "fourth_percent": 0}, "nominal_atomic_percent": {"Sb": 20.0, "Se": 67.0, "Te": 13.0}, "method": "One cell of this glass. A learned potential (a NEP) made a melt of about 100 atoms at 1400 K. The DFT code then cooled it on r²SCAN+rVV10's own forces, from 1200 to 300 K at 14 K/ps under 0.3 GPa, at Γ, with large-core PAW datasets, a cutoff of 300 eV, a smearing of 0.15 eV, steps of 10 fs and a loose convergence of the electrons. It then relaxed the atoms and the volume at 0 K, with its usual datasets. One cell's values scatter about the glass's. The load was chosen to bring six trial glasses near their measured densities when a learned potential cooled them. So fast a quench leaves more disorder than a real glass has, and the composition may really crystallise or unmix. The DFT code calculated the cells in r²SCAN+rVV10 at Γ, without spin. A cell counts as relaxed if no force is over 0.15 eV/Å. A learned potential proposes how the ions follow a strain or a field, and directions in which it slides are pinned. That can leave one cell's modulus a fifth too high. The moduli are Voigt's averages, an upper bound. Neighbours are counted within 0.4 Å of the sum of their covalent radii but not across four-membered rings, and their means are over the atoms. The mean bond length averages each kind of bond's median. The formation energy is from the elements' crystals, in the same build and at the same cutoff but on their own k-meshes, with no correction. The electrons' responses are plain r²SCAN's. ε∞ and the Born charges are by perturbation theory, on a shifted 2×2×2 mesh. The spectrum is the DFT code's, of independent electrons on a 2×2×2 mesh, with the empty bands raised by HSE06's shift. Tauc's line is fitted where α is 100,000 to 400,000 per cm. The index is at 1550 nm, from that spectrum alone. The index leaves out the defects' absorption, below the Tauc gap or under 0.25 eV in r²SCAN. From that cut up to the foot of the range of Tauc's fit, or to 0.2 eV above the cut if that is higher, ε₂ is capped by a curve of Tauc's form, (1 − cut/E)², which is scaled to meet the spectrum there, so that ε₂ falls to zero with no step. That shape is a choice. The cut, and the share of ε₂ that the cap keeps, are the whole glass's. A nearly gapless cell's index can be a fifth from the others'. In plain r²SCAN this cell's gap is 1.05 eV at Γ, but 0.92 eV on the spectrum's mesh, so a gap at Γ overstates its band gap.", "check_against_measurements": "None of these values has been checked against measurements.", "atoms_in_the_cell": {"Sb": 20, "Se": 67, "Te": 13}, "density_g_per_cm3": 4.962, "youngs_modulus_gpa": null, "mean_coordination": 2.34, "mean_bond_length_angstrom": 2.577, "formation_energy_ev_per_atom": -0.045, "static_dielectric_constant": 20.562, "refractive_index": 3.274, "tauc_gap_ev": 1.24, "bulk_modulus_gpa": null, "shear_modulus_gpa": null, "electronic_dielectric_constant": 10.447, "hse06_gap_between_levels_at_gamma_ev": 1.443, "failures": [], "structure_relaxed_by_dft": {"cubic_cell_side_angstrom": 14.645, "positions_angstrom": {"Sb": [[2.13, 0.687, 1.474], [9.429, 11.167, 7.932], [12.788, 8.605, 4.9], [13.28, 1.416, 2.569], [6.367, 1.951, 11.238], [12.857, 2.474, 8.515], [4.03, 14.209, 7.515], [6.776, 12.845, 10.901], [2.884, 5.145, 4.759], [3.365, 4.262, 8.594], [4.666, 0.337, 3.796], [11.528, 13.143, 10.548], [1.31, 9.544, 1.356], [11.201, 8.878, 10.413], [9.216, 6.443, 12.888], [10.741, 9.989, 1.682], [0.299, 3.779, 0.253], [14.546, 7.792, 12.27], [13.537, 4.556, 4.973], [9.704, 1.884, 4.854]], "Se": [[12.245, 1.283, 5.013], [3.859, 6.995, 3.158], [6.46, 11.303, 5.843], [5.787, 8.054, 8.962], [6.369, 11.33, 14.036], [6.635, 3.975, 5.185], [10.184, 10.616, 4.178], [1.578, 8.228, 8.568], [9.61, 3.812, 0.69], [8.498, 12.294, 14.132], [9.397, 2.639, 7.387], [2.98, 13.534, 5.245], [4.187, 5.997, 6.84], [0.103, 6.834, 4.779], [5.71, 0.642, 14.193], [1.695, 3.332, 2.354], [2.163, 6.55, 11.836], [2.64, 8.977, 3.526], [13.366, 11.355, 10.746], [11.409, 0.159, 1.272], [0.754, 2.023, 6.449], [12.939, 8.738, 2.262], [11.405, 12.908, 7.916], [10.841, 3.042, 10.175], [9.292, 10.752, 10.503], [2.692, 12.864, 0.286], [12.913, 5.732, 12.281], [8.395, 14.104, 12.545], [1.697, 10.615, 8.852], [3.366, 9.618, 14.357], [7.406, 8.726, 1.949], [3.076, 2.242, 6.755], [6.4, 0.761, 5.621], [13.445, 11.962, 13.981], [9.649, 6.685, 10.376], [14.293, 10.649, 5.282], [5.326, 11.005, 3.779], [0.726, 7.03, 0.773], [9.309, 0.896, 9.338], [13.386, 0.427, 10.662], [4.75, 14.543, 11.014], [7.835, 5.915, 4.486], [7.75, 13.631, 8.625], [7.845, 8.093, 7.8], [5.73, 12.918, 2.516], [6.211, 7.863, 0.173], [12.495, 5.042, 7.414], [14.182, 7.836, 9.672], [7.215, 4.64, 9.57], [1.846, 14.056, 9.0], [7.434, 3.519, 1.486], [11.153, 5.128, 4.033], [5.54, 5.615, 10.943], [4.006, 2.085, 0.294], [9.4, 3.805, 12.99], [0.319, 1.162, 14.29], [0.962, 5.136, 8.184], [11.569, 6.912, 13.889], [11.112, 8.99, 7.85], [5.32, 10.312, 9.325], [9.547, 7.701, 2.039], [4.941, 3.898, 3.588], [4.733, 3.77, 12.25], [12.706, 3.832, 1.71], [6.775, 9.269, 12.96], [6.07, 2.74, 8.722], [11.226, 12.722, 4.514]], "Te": [[12.789, 12.71, 1.76], [7.326, 0.984, 1.555], [0.039, 14.034, 7.24], [10.045, 5.389, 6.347], [7.057, 8.265, 5.377], [0.095, 3.794, 10.179], [4.115, 11.114, 7.168], [8.747, 13.903, 4.883], [11.989, 1.948, 12.216], [2.792, 6.111, 14.297], [13.887, 11.178, 7.924], [1.095, 12.842, 13.029], [2.261, 10.243, 12.178]]}}, "notes_on_the_results": {"why_null": "Values of youngs_modulus_gpa, bulk_modulus_gpa and shear_modulus_gpa that aren't known to be sound are left out."}, "run_times": ["melt and quench on a learned NEP in LAMMPS, and an anneal on PET-MAD-S 1.6, of which only 4 hot melts are used here, 6 runs (100 atoms): 1,328 to 1,638 s each on 4 vCPUs (AMD EPYC).", "r²SCAN+rVV10 dynamics in the DFT code, for one of a quench's four stages, 16 runs (100 atoms): 180 to 339 s each on one H100.", "r²SCAN+rVV10 relaxation, 4 runs (100 atoms): 163 to 413 s each on 8 vCPUs (AMD EPYC, Intel Xeon).", "r²SCAN optical spectrum and HSE06 levels in the DFT code, 4 runs (100 atoms): 168 to 521 s each on 16 vCPUs (AMD EPYC, Intel Xeon).", "r²SCAN+rVV10 elastic constants in the DFT code, with the ions' moves proposed by the learned potential PET-MAD-S 1.6, 4 runs (100 atoms): 179 to 262 s each on 16 vCPUs (AMD EPYC).", "r²SCAN response to a field in the DFT code, 4 runs (100 atoms): 22 to 30 s each on one H100.", "r²SCAN+rVV10 force constants in the DFT code, along moves proposed by the learned potential PET-MAD-S 1.6, 4 runs (100 atoms): 153 to 281 s each on 16 vCPUs (AMD EPYC, Intel Xeon)."]}